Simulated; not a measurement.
{"formula": "Ru2HfSn", "space_group": "P4/mmm", "property": "optical response and colour of a metal", "method": {"name": "r²SCAN", "program": "dft", "known_error": "In our tests on 21 metals, its reflectance near 633 nm missed the measured one by 4 percentage points in the median, but by 19 to 28 in copper, TiN and AuAl₂, and in an earlier test by 38 in VN."}, "notes": ["The spectrum is that of independent particles, without local fields or spin–orbit coupling. The free electrons' damping isn't calculated, but taken as 0.1 eV. The transitions between bands are smeared by 0.1 eV, and their lifetimes, which would smooth peaks and dips, are left out.", "A reflectance is a flat surface's at normal incidence, and the colour is that of its mirror reflection in daylight. They and ε are means over polarisations. The film is free-standing and has that mean ε, and the sunlight is AM1.5G. The sphere is far smaller than the wavelength, and a value for a range is a mean over photon energy. The dip is the lowest clear local minimum from 390 to 750 nm, and its place is only rough."], "caution": "Some of these results are doubtful; see the notes after them.", "structure": {"cell": {"a": 4.474, "c": 3.284}, "sites": [["Ru", "2e", 0, 0.5, 0.5], ["Hf", "1a", 0, 0, 0], ["Sn", "1c", 0.5, 0.5, 0]], "relaxed_in": "r²SCAN", "starting_structure": "a calculated one from the Open Quantum Materials Database"}, "values": {"unscreened_plasma_energy_of_free_electrons_eV": null, "polarisation_of_plasmon_and_onset": "none, as they are those of the mean ε", "lowest_plasmon_eV": null, "interband_onset_eV": null, "reflectance_percent": {"450 nm": 45, "550 nm": 45, "633 nm": 45, "650 nm": 44}, "permittivity_at_633_nm": {"ε1": 14, "ε2": 15}, "dip_in_reflectance": {"wavelength_nm": 490, "reflectance_percent": 43}, "interband_ε2": {"0.5 eV": 51, "0.75 eV": 30, "1 eV": 21, "1.25 eV": 21, "1.5 eV": 18, "2 eV": 16, "3 eV": 16, "5 eV": 16}, "colour_CIELAB": {"L*": 73, "a*": 1, "b*": 0, "C*": 1}, "sunlight_absorbed_by_an_opaque_piece_percent": 52, "daylight_through_a_10_nm_film_percent": 25, "width_of_hyperbolic_range_eV": 0.0, "absorption_of_a_small_sphere_in_water_um2_per_um3": {"400 to 700 nm": 7.8, "700 to 1350 nm": 4.5}, "mean_interband_ε2_from_800_to_2500_nm": 26}, "ground_state": {"method": "r²SCAN", "program": "dft", "energy_above_hull_meV_per_atom": 67, "magnetic_order": "none"}, "notes_on_the_results": {"notes": ["In this method it is a semimetal, whose few free carriers depend on how the Fermi level is smeared. Their plasma energy comes out about 0.9 eV (0.8 across c and 1.0 along c), which is too rough to count as a value, and the plasmon gets none either.", "Up to 8 eV, the mean ε₂ of the transitions between bands has local peaks of 51 at 0.5 eV and 21 at 3.7 eV. It is already over 1 at 0.3 eV, the lowest energy that is looked at, so no onset is given.", "At 633 nm, depending on the polarisation, it reflects 47% across c and 41% along c, a contrast of 6 points.", "The absorption of a small sphere of it in water has no strong, clear peak between 0.5 and 5 eV, but rises to 31 μm² per μm³ by 5 eV. The sphere's plasmon needs ε₁ near −3.5 and a small ε₂.", "From 0.58 eV to 1.17 eV, ε₁ is negative for one polarisation and positive for another, and that is the widest of several such stretches. But to count as hyperbolic it has to be larger in size than ε₂ in both, and no such range is 0.05 eV wide. Within that stretch it comes nearest at 0.88 eV, where ε is 32 + 20i across c and −16 + 32i along c.", "The remaining notes are on the crystal's structure and ground state.", "The crystal lies 67 meV per atom above another structure of this formula, one from the Materials Project in space group Fm-3m."]}, "run_times": {"this_property": ["r²SCAN single point with independent-particle optics (4 atoms, 882 k-points, 441-point k-mesh for the optics, 72 bands, k·p interpolation between the k-points): 38 s on 4 vCPUs (AMD EPYC)."]}}